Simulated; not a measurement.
{"material": "amorphous SiO₂/largely crystalline HfO₂ with an oxide layer of 75% Zr and 25% Al", "family": "dipole layers between amorphous silica and largely crystalline hafnia", "design": {"dopant": "Zr", "codopant": "Al", "share": 25}, "added_cations_1e14_per_cm2": {"Al": 1.81, "Zr": 5.44}, "method": "Learned potentials made this structure. NEP89 quenched the two films, and PET-MAD relaxed them, and then, with every mass set to 25 u, melted the middle of the stack at 5000 K, held it at 3200 K for 4.5 ps, cooled it to 1400 K in 9 ps and then to 100 K, and relaxed it. r²SCAN at 500 eV (PAW, Γ point, dipole correction) then relaxed it for up to 12 steps, towards 0.12 eV/Å. Atoms tagged 0 stayed where the potentials put them, and those tagged 2 moved as one body. The undoped stacks' and crystalline oxides' values were calculated beforehand in the DFT code, with the same PAW files. A threshold shift is the vacuum step of a blank, which is the same stack with a layer of HfO₂, less this stack's.", "check_against_measurements": "This method missed its check: for six elements, differences between mean shifts were 0.32 V off, where 0.25 was allowed and predicting no change gives 0.44. That supports a large change's direction, and not its size. The other quantities are unchecked. Measured with Al alone, in other stacks: +40 mV for each 10¹⁴/cm² (Suarez-Segovia et al., IEEE Electron Device Letters), and +0.12 V for 0.56 nm of its oxide (Zheng et al., IEEE Transactions on Electron Devices, 2022). No measured shift was compared for Zr.", "limits": "There is no silicon channel, gate metal or fixed charge, and the layer was put at the interface by hand. The potentials have no explicit long-range electrostatics. PET-MAD's energies favour large dipoles more than r²SCAN's do, so it probably exaggerates differences between layers. The slab's free faces can set its gap. The melt's height is fixed by an assumed volume for each oxide, which the added thickness mostly repeats.", "note": "This is one small glass. Its step scatters from glass to glass by 0.6 to 1.2 V, depending on the layer, so only the mean of many is a prediction. A state's shares are as the DFT code divides it among the atoms, and another division would give other shares.", "zero_of_the_shifts": "The blank only adds HfO₂ to HfO₂, which should shift nothing, yet its vacuum step lies 0.26 ± 0.05 V from that of the stack with no layer, for an unknown cause. So the zero of these shifts is unsure by about that much, and those from the blank were mostly more negative than the measured ones. This layer's mean shift is negative from the blank and positive from the stack with no layer, so the calculation doesn't show which way it moves a threshold.", "threshold_shift_of_all_cells_V": {"mean": -0.049, "standard_error": 0.066, "cells": 128, "mean_from_the_stack_with_no_layer": 0.216}, "r2SCAN": {"vacuum_step_hafnia_less_silica_eV": -2.125, "slab_gap_eV": 4.31, "highest_filled_state_shares": {"O": 0.95, "Si": 0.01, "Hf": 0.01, "Zr": 0.03, "Al": 0.0}, "lowest_empty_state_shares": {"O": 0.39, "Si": 0.0, "Hf": 0.43, "Zr": 0.17, "Al": 0.0}, "threshold_shift_V": 0.198, "largest_force_left_eV_per_angstrom": 0.058, "dopants": {"Al": {"effective_coordination_number": 3.94, "oxygen_bond_angstrom": 1.778, "share_of_its_oxygens_on_Si": 0.43, "share_of_its_oxygens_on_Hf": 0.57}, "Zr": {"effective_coordination_number": 4.89, "oxygen_bond_angstrom": 2.038, "share_of_its_oxygens_on_Si": 0.36, "share_of_its_oxygens_on_Hf": 0.52}}, "Si_O_Si_bridges": 43, "oxygens_on_one_Si": 10, "O_O_bonds": 0}, "structure_from_the_learned_potentials": {"cell_angstrom": [10.5, 10.5, 29.0], "elements": "O O O O Si O O Si Si Si O O Si O O O O Si Si O O O O O Si Si O Si O O O O O Si Si Si O Si Si Si Si O O O O O O Si O O O O O O O O O O Si Si Si O O Si O O Si O O O Si O O O O O Hf O O Hf O O O O Hf O O O O O O O Hf O Hf O Hf O O Hf O O Hf Hf Hf Hf O Hf Hf O O Hf O O Hf O O O O O O Hf Hf O Hf O O O O O Hf Hf Hf O O Hf O Hf O O Hf O O O Zr O O Zr O O Zr O O O O O Zr Al O Al Zr O O O O O Zr", "tags": "10110100000110001001000101100101011111111000110110010101111011101001000121111222212212211111221112221112111221121212212121112112121222221221122211111111111111111111111", "positions_angstrom": [[2.82, 6.69, 10.075], [8.428, 9.501, 7.39], [1.122, 2.299, 9.66], [2.257, 5.659, 12.912], [6.46, 1.243, 5.913], [7.238, 6.482, 10.735], [7.334, 5.438, 5.63], [0.918, 10.482, 6.428], [5.293, 10.36, 8.158], [8.407, 6.592, 6.089], [3.147, 2.494, 5.996], [0.258, 4.01, 12.889], [6.563, 7.934, 10.834], [2.041, 4.934, 5.967], [6.105, 4.55, 7.88], [6.341, 0.931, 7.506], [5.194, 0.074, 9.766], [0.314, 2.493, 8.24], [7.405, 8.448, 8.085], [2.63, 9.242, 9.775], [0.814, 1.424, 7.15], [8.409, 8.034, 5.258], [5.873, 8.886, 7.697], [5.349, 4.825, 10.315], [0.693, 5.272, 6.834], [5.881, 8.063, 13.714], [4.864, 1.902, 11.803], [3.574, 0.929, 6.042], [9.287, 2.164, 8.633], [4.91, 2.558, 9.279], [3.861, 0.274, 7.517], [4.657, 9.106, 13.873], [2.281, 0.068, 5.53], [1.063, 9.246, 9.26], [3.107, 8.629, 13.817], [1.487, 4.584, 11.988], [4.608, 4.071, 13.463], [1.272, 6.432, 9.651], [8.435, 2.492, 9.997], [6.918, 4.924, 10.879], [3.362, 8.092, 10.693], [7.872, 6.982, 7.581], [10.147, 10.115, 5.479], [5.003, 0.852, 5.243], [6.73, 8.436, 12.37], [0.449, 7.832, 9.816], [0.218, 3.897, 7.499], [5.517, 1.553, 10.362], [0.96, 0.965, 12.235], [9.927, 5.966, 6.063], [1.153, 6.205, 8.062], [4.965, 7.981, 10.544], [7.592, 0.254, 5.253], [2.879, 8.301, 12.23], [3.555, 4.084, 8.007], [7.122, 1.628, 10.352], [2.659, 3.46, 11.689], [7.974, 4.046, 10.011], [0.379, 1.315, 10.778], [6.264, 4.364, 6.248], [3.833, 2.84, 12.644], [0.214, 10.409, 9.978], [0.825, 5.21, 10.619], [4.898, 4.13, 8.921], [9.474, 2.04, 11.152], [6.743, 2.852, 5.799], [3.355, 4.049, 6.381], [4.166, 4.226, 16.149], [0.94, 9.397, 7.632], [4.732, 4.597, 5.693], [8.635, 9.6, 5.781], [7.422, 8.706, 9.694], [4.605, 9.544, 21.941], [5.688, 9.414, 17.988], [8.035, 5.525, 18.057], [5.841, 2.782, 17.824], [9.754, 4.312, 18.433], [7.374, 0.797, 23.701], [2.076, 9.542, 21.735], [0.834, 2.544, 23.323], [7.374, 7.8, 23.713], [0.194, 6.116, 18.218], [7.374, 4.292, 23.707], [4.931, 4.298, 23.749], [4.44, 0.654, 18.182], [4.93, 7.792, 23.752], [4.61, 2.546, 21.936], [8.438, 7.781, 19.908], [0.382, 9.631, 18.072], [8.478, 4.199, 20.088], [3.222, 4.304, 20.016], [8.817, 2.424, 14.87], [6.079, 2.544, 23.33], [9.852, 9.543, 21.944], [4.424, 4.395, 18.225], [5.867, 4.297, 19.85], [7.006, 2.61, 19.594], [4.932, 0.796, 23.752], [7.325, 6.052, 21.752], [6.078, 9.544, 23.333], [9.497, 4.656, 16.266], [3.222, 7.807, 20.12], [7.388, 2.658, 16.19], [0.829, 6.044, 23.326], [1.876, 2.601, 19.639], [1.846, 9.579, 19.64], [0.71, 4.315, 19.89], [3.491, 7.794, 22.221], [6.074, 6.045, 23.333], [3.183, 9.478, 18.135], [0.723, 7.875, 19.877], [8.738, 7.796, 22.234], [3.141, 2.606, 18.049], [7.324, 9.546, 21.748], [6.932, 6.015, 19.655], [4.608, 6.046, 21.933], [10.186, 4.298, 23.754], [3.186, 2.04, 13.87], [2.127, 7.797, 23.699], [8.473, 0.83, 20.074], [9.854, 6.048, 21.94], [1.766, 6.085, 19.636], [7.013, 9.564, 19.592], [3.24, 0.816, 19.996], [3.494, 4.295, 22.218], [4.092, 0.966, 16.295], [5.965, 0.84, 19.66], [2.081, 2.547, 21.735], [5.899, 7.82, 19.939], [2.127, 4.291, 23.692], [4.423, 7.792, 18.497], [3.496, 0.794, 22.218], [8.742, 4.296, 22.233], [10.187, 0.796, 23.752], [9.857, 2.548, 21.94], [0.832, 9.542, 23.325], [0.716, 0.827, 19.961], [8.744, 0.795, 22.23], [2.127, 0.792, 23.689], [5.574, 6.142, 18.051], [9.76, 7.921, 18.366], [2.078, 6.051, 21.739], [10.185, 7.792, 23.757], [7.329, 2.55, 21.746], [9.812, 0.85, 18.543], [6.992, 0.78, 16.01], [8.776, 7.514, 16.562], [0.565, 0.394, 14.088], [8.384, 9.725, 18.018], [7.023, 4.77, 15.342], [2.982, 2.493, 15.815], [2.027, 9.697, 14.317], [8.393, 2.511, 17.965], [5.347, 6.504, 13.754], [6.832, 8.199, 14.985], [1.773, 4.351, 15.351], [3.257, 5.512, 14.603], [8.155, 5.85, 16.319], [0.958, 1.86, 15.393], [6.153, 4.922, 13.775], [7.933, 9.505, 15.931], [3.084, 6.144, 18.115], [7.079, 4.496, 12.412], [0.388, 2.566, 18.119], [2.971, 7.423, 14.899], [9.475, 9.963, 14.837], [10.443, 3.608, 14.793]]}, "structure_after_r2SCAN": {"cell_angstrom": [10.5, 10.5, 29.0], "elements": "O O O O Si O O Si Si Si O O Si O O O O Si Si O O O O O Si Si O Si O O O O O Si Si Si O Si Si Si Si O O O O O O Si O O O O O O O O O O Si Si Si O O Si O O Si O O O Si O O O O O Hf O O Hf O O O O Hf O O O O O O O Hf O Hf O Hf O O Hf O O Hf Hf Hf Hf O Hf Hf O O Hf O O Hf O O O O O O Hf Hf O Hf O O O O O Hf Hf Hf O O Hf O Hf O O Hf O O O Zr O O Zr O O Zr O O O O O Zr Al O Al Zr O O O O O Zr", "tags": "10110100000110001001000101100101011111111000110110010101111011101001000121111222212212211111221112221112111221121212212121112112121222221221122211111111111111111111111", "positions_angstrom": [[2.917, 6.748, 10.009], [8.428, 9.501, 7.39], [1.152, 2.348, 9.641], [2.452, 5.704, 12.854], [6.46, 1.243, 5.913], [7.281, 6.486, 10.589], [7.334, 5.438, 5.63], [0.918, 10.482, 6.428], [5.293, 10.36, 8.158], [8.407, 6.592, 6.089], [3.147, 2.494, 5.996], [0.528, 3.974, 12.805], [6.651, 7.943, 10.804], [2.041, 4.934, 5.967], [6.105, 4.55, 7.88], [6.341, 0.931, 7.506], [5.211, 0.074, 9.764], [0.314, 2.493, 8.24], [7.405, 8.448, 8.085], [2.704, 9.286, 9.728], [0.814, 1.424, 7.15], [8.409, 8.034, 5.258], [5.873, 8.886, 7.697], [5.376, 4.819, 10.318], [0.693, 5.272, 6.834], [6.049, 8.124, 13.679], [5.018, 1.918, 11.8], [3.574, 0.929, 6.042], [9.287, 2.164, 8.633], [4.96, 2.559, 9.276], [3.861, 0.274, 7.517], [4.825, 9.172, 13.744], [2.281, 0.068, 5.53], [1.123, 9.279, 9.253], [3.259, 8.736, 13.741], [1.708, 4.627, 11.904], [4.796, 4.141, 13.385], [1.359, 6.476, 9.623], [8.472, 2.47, 10.005], [6.963, 4.939, 10.813], [3.44, 8.148, 10.653], [7.872, 6.982, 7.581], [10.147, 10.115, 5.479], [5.003, 0.852, 5.243], [6.926, 8.393, 12.339], [0.539, 7.867, 9.836], [0.218, 3.897, 7.499], [5.589, 1.544, 10.334], [1.123, 1.061, 12.182], [9.927, 5.966, 6.063], [1.153, 6.205, 8.062], [5.047, 8.023, 10.587], [7.592, 0.254, 5.253], [2.943, 8.371, 12.186], [3.555, 4.084, 8.007], [7.191, 1.566, 10.337], [2.898, 3.555, 11.54], [7.986, 4.013, 9.969], [0.446, 1.356, 10.761], [6.264, 4.364, 6.248], [4.009, 2.93, 12.559], [0.285, 10.44, 9.985], [0.956, 5.252, 10.599], [4.898, 4.13, 8.921], [9.53, 2.05, 11.158], [6.743, 2.852, 5.799], [3.355, 4.049, 6.381], [4.513, 4.38, 16.0], [0.94, 9.397, 7.632], [4.732, 4.597, 5.693], [8.635, 9.6, 5.781], [7.478, 8.753, 9.68], [5.054, 9.758, 21.739], [6.172, 9.597, 17.768], [8.418, 5.668, 17.884], [6.221, 2.954, 17.68], [10.174, 4.536, 18.239], [7.823, 1.012, 23.499], [2.525, 9.756, 21.533], [1.283, 2.758, 23.121], [7.822, 8.014, 23.511], [0.613, 6.334, 18.008], [7.822, 4.507, 23.505], [5.379, 4.512, 23.548], [4.909, 0.872, 17.985], [5.379, 8.006, 23.55], [5.058, 2.76, 21.734], [8.883, 7.986, 19.699], [0.841, 9.85, 17.854], [8.926, 4.4, 19.907], [3.653, 4.524, 19.82], [9.183, 2.496, 14.798], [6.528, 2.759, 23.128], [10.301, 9.758, 21.742], [4.838, 4.597, 18.044], [6.303, 4.501, 19.671], [7.45, 2.817, 19.418], [5.381, 1.011, 23.55], [7.774, 6.267, 21.55], [6.526, 9.758, 23.131], [9.843, 4.879, 16.076], [3.659, 8.014, 19.917], [7.713, 2.808, 16.042], [1.278, 6.259, 23.124], [2.284, 2.82, 19.456], [2.294, 9.8, 19.427], [1.14, 4.548, 19.698], [3.94, 8.009, 22.019], [6.522, 6.26, 23.131], [3.651, 9.691, 17.946], [1.155, 8.101, 19.664], [9.187, 8.01, 22.032], [3.558, 2.782, 17.896], [7.772, 9.76, 21.546], [7.352, 6.222, 19.47], [5.057, 6.261, 21.731], [10.635, 4.512, 23.552], [3.284, 2.167, 13.762], [2.576, 8.012, 23.497], [8.937, 1.037, 19.876], [10.303, 6.262, 21.738], [2.191, 6.309, 19.428], [7.467, 9.762, 19.403], [3.691, 1.016, 19.81], [3.943, 4.51, 22.016], [4.479, 1.151, 16.116], [6.427, 1.032, 19.471], [2.529, 2.761, 21.533], [6.328, 8.034, 19.747], [2.576, 4.506, 23.49], [4.866, 8.0, 18.295], [3.945, 1.009, 22.016], [9.191, 4.511, 22.031], [10.636, 1.01, 23.55], [10.305, 2.762, 21.738], [1.281, 9.756, 23.123], [1.157, 1.039, 19.744], [9.193, 1.01, 22.028], [2.576, 1.007, 23.487], [5.998, 6.337, 17.862], [10.202, 8.149, 18.144], [2.527, 6.265, 21.537], [10.634, 8.007, 23.555], [7.778, 2.765, 21.544], [10.256, 1.064, 18.316], [7.265, 0.947, 15.92], [9.079, 7.69, 16.429], [0.765, 0.534, 14.047], [8.834, 9.934, 17.84], [7.326, 4.897, 15.232], [3.273, 2.623, 15.709], [2.24, 9.844, 14.276], [8.792, 2.703, 17.773], [5.5, 6.57, 13.758], [6.979, 8.302, 14.964], [2.068, 4.45, 15.348], [3.485, 5.646, 14.526], [8.47, 6.025, 16.157], [1.241, 1.945, 15.404], [6.33, 5.0, 13.736], [8.134, 9.64, 15.841], [3.505, 6.355, 17.91], [7.219, 4.589, 12.354], [0.804, 2.804, 17.943], [3.13, 7.539, 14.834], [9.666, 10.08, 14.734], [10.774, 3.713, 14.721]]}, "run_times": ["melt and quench of 2 cells with the learned potential PET-MAD, 64 runs (167 atoms): 2,811 to 7,148 s each on 4 vCPUs (AMD EPYC, Intel Xeon).", "r²SCAN relaxation, 128 runs (167 atoms): 130 to 963 s each on 16 vCPUs (AMD EPYC, Intel Xeon).", "HSE06 single point, 4 runs (167 atoms): 444 to 1,041 s each on 16 vCPUs (AMD EPYC, Intel Xeon)."]}